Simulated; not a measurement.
{"formula": "Tl3RuBr6", "space_group": "P2_1/c", "property": "magnetic ground state among collinear orders", "method": {"name": "r²SCAN+rVV10", "program": "dft", "known_error": "On insulators without a U in our tests, it told rightly whether a magnet has a net moment or is an antiferromagnet in 124 of 135, missed measured ordered moments by 0.4 μB on average, and gave an order to 9 of 22 that really have none. Its competing phases and elements may have used any of our builds. Put on one zero, their energies agreed within 0.13 meV per atom in nine of ten, but about one magnetic run in fifty ended in another state."}, "notes": ["The moments are spins alone, and a site's is that within a sphere whose radius is about 0.4 of its atom's shortest bond. That holds only a third to three quarters of a 4d or 5d ion's spin.", "The values with spin–orbit coupling rest on a further run, with no atom moved and the spins started along c. All the others leave it out.", "Without a U, the gap in r²SCAN+rVV10 of a compound with moments on an open d shell can be several times too narrow.", "The magnetic orders were compared without spin–orbit coupling, which is strong on Ru, and can change which is lowest."], "caution": "Some of these results are doubtful; see the notes after them.", "values": {"magnetic_order": "ferromagnetic", "kind_of_order_is_decided_in_this_method": false, "net_moment_μB_per_formula_unit": 1.0, "magnetisation_T": 0.038, "site_moments_μB": {"Ru": 0.75}, "with_spin_orbit": {"sizes_of_spin_moments_μB": {"Ru": 0.73}, "net_spin_moment_μB_per_formula_unit": 0.99}, "without_it_on_the_same_k_points": {"sizes_of_spin_moments_μB": {"Ru": 0.75}, "net_spin_moment_μB_per_formula_unit": 1.0}, "list_of_orders": [{"order": "parallel spins", "energy_meV_per_magnetic_atom": 0}, {"order": "spins opposed in none of the Ru–Ru pairs at 6.99 Å and all at 7.49 Å", "energy_meV_per_magnetic_atom": 0.6}, {"order": "spins opposed in all of the Ru–Ru pairs at 6.99 Å and all at 7.49 Å", "energy_meV_per_magnetic_atom": 0.7}, {"order": "spins opposed in none of the Ru–Ru pairs at 6.99 Å and half at 7.49 Å", "energy_meV_per_magnetic_atom": 0.7}]}, "structure": {"cell": {"a": 6.986, "b": 8.283, "c": 12.472, "beta": 120.7}, "sites": [["Tl", "2a", 0, 0, 0], ["Tl", "4e", 0.2028, 0.0952, 0.7568], ["Ru", "2d", 0.5, 0, 0.5], ["Br", "4e", 0.1544, 0.1453, 0.461], ["Br", "4e", 0.2989, 0.7326, 0.4383], ["Br", "4e", 0.401, 0.0444, 0.2777]], "relaxed_in": "r²SCAN+rVV10", "starting_structure": "a calculated one from the Alexandria database"}, "ground_state": {"method": "r²SCAN+rVV10", "program": "dft", "energy_above_hull_meV_per_atom": 42}, "notes_on_the_results": {"notes": ["By their coarse meshes of k-points, the list's energies can be several meV off.", "The lowest orders that were compared lie within 1 meV per magnetic atom of each other, so in this method the crystal would order only below about 10 K, if at all, unless other pairs of spins couple more strongly.", "The magnetic order is undecided, since the lowest states are too close to rank with confidence. One of them has opposed spins and no net moment, and the values are for another.", "This is the lowest state found from seven collinear starts. The list's distances and energies, per Ru, are from rougher runs with fewer k-points, on the structure relaxed from parallel spins. With the full k-points, and relaxed only where that promised a gain, the best other state lies 0.7 meV per Ru higher. The gap depends on the order: in r²SCAN+rVV10 and on the same k-points, another state, with opposed spins and no net moment, has a gap that is 0.06 eV wider. The list leaves out further states, from +0.8 up."]}}